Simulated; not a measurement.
{"formula": "Sr2AgAu4Si3", "space_group": "P-4m2", "property": "Mössbauer parameters", "of": {"nucleus": "197Au"}, "method": {"name": "r²SCAN", "program": "dft", "known_error": "Those of linear gold(I) were 11 to 38% too small, and those of square-planar gold(III) up to 1.9 mm/s off, most of all where the measured one is near zero."}, "notes": ["Spin–orbit coupling is left out, which can move the gradients at and beside Au. In our tests it moved some heavy elements' by next to nothing, and Bi's in Bi₂Se₃ by over half.", "The line was fitted to shifts from −1.47 to +2.45 mm/s, so one outside that range may be further off."], "caution": "Some of these results are doubtful; see the notes after them.", "values": {"sites": {"Au1": {"isomer_shift_mm_per_s": null, "quadrupole_splitting_mm_per_s": -0.25, "Vzz_1e21_V_per_m2": -2.38, "asymmetry": 0, "Vzz_axis": "along c"}, "Au2": {"isomer_shift_mm_per_s": null, "quadrupole_splitting_mm_per_s": -0.2, "Vzz_1e21_V_per_m2": -1.92, "asymmetry": 0, "Vzz_axis": "along c"}, "Au3": {"isomer_shift_mm_per_s": null, "quadrupole_splitting_mm_per_s": 2.27, "Vzz_1e21_V_per_m2": 21.4, "asymmetry": 0.08, "Vzz_axis": "at right angles to c"}}}, "structure": {"cell": {"a": 4.457, "c": 10.41}, "sites": [["Sr", "2g", 0, 0.5, 0.251], ["Ag", "1a", 0, 0, 0], ["Au", "1c", 0.5, 0.5, 0.5], ["Au", "1d", 0, 0, 0.5], ["Au", "2g", 0, 0.5, 0.8581], ["Si", "1b", 0.5, 0.5, 0], ["Si", "2g", 0, 0.5, 0.6252]], "relaxed_in": "r²SCAN", "starting_structure": "a calculated one from the Alexandria database"}, "ground_state": {"method": "r²SCAN", "program": "dft", "energy_above_hull_meV_per_atom": 50, "magnetic_order": "none"}, "notes_on_the_results": {"notes": ["The parameters are for atoms at rest. Velocities are for the γ ray of 77.3 keV. The splitting has the sign of eQVzz, for the ground level's tabulated quadrupole moment Q of +547 mb (Stone, IAEA, INDC(NDS)-0833, 2021). A site's number counts its element's sites in the structure's order.", "At Au1 the isomer shift comes out as +2.86 mm/s.", "At Au1, a coarser mesh of k-points changes the quadrupole splitting by 0.02 mm/s.", "At Au2 the isomer shift comes out as +2.83 mm/s.", "At Au2, a coarser mesh of k-points changes the quadrupole splitting by 0.02 mm/s.", "At Au3 the isomer shift comes out as +4.43 mm/s.", "By Löwdin's projections in the DFT code, Au1's d orbitals hold 9.58 electrons, and dxy + dx²−y² − (dxz + dyz)/2 − dz² is 0.00, with z along the axis of Vzz; Au2's d orbitals hold 9.58 electrons, and dxy + dx²−y² − (dxz + dyz)/2 − dz² is +0.01, with z along the axis of Vzz; Au3's d orbitals hold 9.59 electrons, and dxy + dx²−y² − (dxz + dyz)/2 − dz² is −0.06, with z along the axis of Vzz. These counts move charge from anions to cations, so they compare only between sites with like neighbours, and to about 0.03 electron. A positive imbalance makes Vzz more positive, but uneven p orbitals, which aren't counted, often outweigh it.", "The isomer shift is against a source in Pt, from the density at the nucleus by a straight line that is fitted to the measured shifts of 12 sites. It misses those by nearly a fifth of their range, so the shift isn't given as a value."]}, "run_times": {"this_property": ["r²SCAN single point with electric field gradients (10 atoms, 1,960 k-points): 92 s on 4 vCPUs (Intel Xeon).", "r²SCAN single point with electric field gradients on a coarser k-mesh as a check (10 atoms, 968 k-points): 45 s on 4 vCPUs (Intel Xeon).", "r²SCAN single point (10 atoms, 432 k-points): 40 s on 4 vCPUs (AMD EPYC).", "Together these used 12 vCPU-minutes."]}}